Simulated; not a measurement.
{"formula": "AgIn2Sn", "space_group": "P-3m1", "property": "plasma frequency and Fermi velocity", "method": {"name": "r²SCAN", "program": "The DFT code and BoltzTraP2 26.3.1", "known_error": "In our tests on 28 metals, its plasma frequencies missed the measured ones by 13% in the median and were mostly too high, most of all in the magnets Fe and FeSn, at 1.7 and 2.6 times the measured."}, "notes": ["BoltzTraP2 interpolated the bands from 1675 irreducible k-points. The sums over the Fermi surface are at 300 K, without spin–orbit coupling. The plasma frequency is Drude's, unscreened. All electrons are taken to have one mean free path λ, which isn't calculated. Correlations that make electrons heavier are left out.", "The remaining notes are on the crystal's structure and ground state.", "r²SCAN puts grey tin, the reference for Sn, about 0.1 eV per atom too far below white tin, the metal (against the real difference in Mehl et al., arXiv:2010.07168). So a metal's formation energy can be about 0.1 eV too high for each Sn atom, as our fit to measured intermetallics also finds, with a wide scatter. That changes its energy above the hull only where elemental Sn is a competing phase."], "structure": {"cell": {"a": 4.575, "c": 5.693}, "sites": [["Ag", "1a", 0, 0, 0], ["In", "2d", "1/3", "2/3", 0.2168], ["Sn", "1b", 0, 0, 0.5]], "relaxed_in": "r²SCAN", "starting_structure": "a calculated one from the Alexandria database"}, "values": {"plasma_frequency_eV": 7.43, "rms_fermi_velocity_1e5_m_per_s": 11.3, "resistivity_times_mean_free_path_1e-16_ohm_m2": 10.6, "lowest_plasma_frequency_eV": 7.17, "highest_plasma_frequency_eV": 7.94, "resistivity_times_mean_free_path_along_best_axis_1e-16_ohm_m2": 9.28, "resistivity_times_mean_free_path_along_worst_axis_1e-16_ohm_m2": 11.5}, "ground_state": {"method": "r²SCAN", "program": "dft", "energy_above_hull_meV_per_atom": 97, "magnetic_order": "none"}, "notes_on_the_results": {"notes": ["The plasma frequency is 7.17 eV in the ab plane and 7.94 along c, with a root mean square of 7.43. On their own k-mesh, these sums have 0.43 states per eV and atom at the Fermi level.", "The resistivity times λ is 11.5 × 10⁻¹⁶ Ω m² in the ab plane and 9.28 along c, with a harmonic mean of 10.6."]}, "run_times": {"this_property": ["r²SCAN single point with band energies, 5 runs (4 atoms, 525 k-points): from 13 s (bands at 94 k-points) to 45 s (bands at 320 k-points) on 4 vCPUs (Intel Xeon), summing to 2.3 min.", "r²SCAN single point with band energies, 2 runs (4 atoms, 525 k-points): 10 s (bands at 606 k-points) and 20 s (bands at 1,675 k-points) on 16 vCPUs (Intel Xeon).", "BoltzTraP2, band interpolation and Boltzmann transport, 4 runs (4 atoms, 5 bands): from 12 s (94 irreducible k-points) to 34 s (1,675 irreducible k-points) on 4 vCPUs (AMD EPYC), summing to 80 s.", "Together these used 22 vCPU-minutes."]}}